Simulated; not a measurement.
{"material": "amorphous Al₃₉Zn₃₄Sn₂₇ oxide", "family": "amorphous oxide semiconductors", "design": {"base": "Sn", "second": "Al", "second_percent": 39, "third": "Zn", "third_percent": 34, "fourth": null, "fourth_percent": 0}, "nominal_atomic_percent": {"Al": 15.82, "O": 59.43, "Sn": 10.95, "Zn": 13.79}, "method": "One cell of this glass, which learned potentials quenched from the melt and DFT then relaxed. One cell's values scatter about the glass's. Springs kept the hot anions from pairing. So fast a quench leaves more disorder than a real glass has, and the composition may really crystallise or unmix. VASP then calculated the cells in r²SCAN+rVV10 at one k-point, without spin. A cell counts as relaxed if no force is over 0.15 eV/Å. A learned potential proposes how the ions follow a strain or a field, and directions in which it slides are pinned. That can leave one cell's modulus a fifth too high. The moduli are Voigt's averages, an upper bound. Neighbours are counted within 1.32 times the cation's usual distance to its three nearest anions, and their means are over the cations. The mean bond length averages each kind of bond's median. The formation energy is from the elements' crystals and molecules, whose runs had their own cutoff and k-meshes, with no correction. The electrons' responses are plain r²SCAN's. The spectrum is of independent electrons on a finer mesh, with the empty bands raised by HSE06's shift. Tauc's line is fitted where α is 30,000 to 200,000 per cm, and no gap is given where it ends well below the cells' lowest transitions. The index is at 633 nm, from ε∞ in a finite field, with that spectrum's dispersion.", "check_against_measurements": {"summary": "Against measurements on dense films and bulk glasses of oxides and oxynitrides, this method's mean error, and its root-mean-square error in a change, were: density 1% low and 5% (45 cases); Young's modulus 18% low and 21% (29 cases); index 1% high and 3% (34 cases); dielectric constant κ 3% low and 37% (76 cases); Tauc gap 13% low and 23% (31 cases, and 1 with no value). Over amorphous materials of all sorts, they were 1% high and 2% for 50 bond lengths, and 1% high and 13% for 53 coordination numbers. No formation energy or thermal conductivity was compared.", "properties": {"density": {"bar": "met", "least_change_taken_as_resolved": "12%"}, "Young's modulus": {"bar": "missed, with an error in a change of 21% (23% among films), against a bar of 11% and 64% for predicting no change", "least_change_taken_as_resolved": "26%"}, "refractive index": {"bar": "missed, with an error in a change of 4.1% among films, against a bar of 3.5% and 19% for predicting no change", "least_change_taken_as_resolved": "7%"}, "dielectric constant κ": {"bar": "missed, with an error in a change of 37% (45% among films), against a bar of 15% and 90% for predicting no change", "least_change_taken_as_resolved": "57%"}, "mean bond length": {"bar": "missed, with an error in a change of 2.7% among films, against a bar of 2% and 22% for predicting no change", "least_change_taken_as_resolved": "4%"}, "mean coordination number": {"bar": "missed, with an error in a change of 13% (15% among films), against a bar of 10% and 69% for predicting no change", "least_change_taken_as_resolved": "17%"}}}, "atoms_in_the_cell": {"Al": 16, "O": 60, "Sn": 11, "Zn": 14}, "density_g_per_cm3": 5.094, "youngs_modulus_gpa": 127.846, "mean_coordination": 4.878, "mean_bond_length_angstrom": 1.95, "formation_energy_ev_per_atom": -2.291, "static_dielectric_constant": 11.356, "refractive_index": 1.888, "bulk_modulus_gpa": 123.177, "shear_modulus_gpa": 48.171, "electronic_dielectric_constant": 3.452, "hse06_gap_between_levels_at_gamma_ev": 2.974, "failures": [], "structure_from_the_learned_potential": {"cubic_cell_side_angstrom": 10.579, "positions_angstrom": {"Al": [[8.059, 8.291, 8.407], [0.375, 0.681, 4.409], [9.502, 0.548, 1.631], [1.074, 5.108, 0.331], [7.171, 5.202, 1.635], [3.561, 5.421, 5.523], [3.093, 0.517, 8.75], [3.131, 3.77, 8.417], [3.021, 10.434, 5.72], [0.61, 8.088, 1.654], [6.178, 3.469, 9.156], [3.058, 7.561, 10.55], [5.495, 7.73, 1.335], [2.054, 8.414, 7.762], [8.643, 2.979, 3.737], [1.963, 2.916, 5.575]], "O": [[3.942, 0.314, 7.162], [5.667, 8.408, 3.128], [6.269, 9.711, 5.797], [6.694, 5.079, 8.074], [1.489, 8.461, 0.187], [1.629, 3.436, 0.81], [6.654, 8.813, 0.583], [3.191, 7.568, 8.741], [5.546, 2.692, 7.583], [4.945, 4.336, 4.959], [0.257, 6.372, 1.42], [8.192, 6.596, 2.027], [10.367, 0.944, 0.039], [5.598, 0.66, 2.019], [9.386, 5.205, 7.356], [0.447, 0.907, 2.701], [8.004, 2.957, 8.661], [6.34, 7.917, 8.108], [3.018, 3.915, 6.642], [6.962, 6.681, 4.952], [2.649, 2.202, 9.042], [1.776, 4.867, 8.85], [1.786, 5.986, 5.556], [8.586, 7.036, 9.549], [3.993, 0.233, 10.228], [7.295, 3.96, 2.846], [9.737, 6.883, 4.476], [9.608, 1.66, 4.953], [8.539, 8.225, 6.687], [4.881, 6.968, 10.415], [8.4, 1.653, 2.583], [4.52, 3.253, 1.873], [4.513, 4.445, 9.277], [10.257, 1.787, 8.164], [9.163, 9.576, 8.98], [8.03, 3.645, 5.438], [3.838, 10.045, 4.199], [8.034, 0.929, 6.806], [0.616, 7.447, 7.31], [5.834, 2.205, 10.392], [10.157, 4.421, 10.128], [3.803, 8.381, 1.434], [4.523, 6.414, 6.662], [0.495, 3.603, 6.256], [10.474, 9.692, 5.145], [7.108, 4.565, 0.013], [3.826, 6.469, 4.066], [1.803, 1.106, 5.456], [1.768, 10.003, 8.444], [7.93, 9.714, 3.786], [1.489, 8.239, 3.275], [5.626, 6.006, 1.964], [7.946, 0.609, 0.413], [2.616, 5.956, 0.58], [9.792, 9.212, 1.557], [2.476, 3.225, 3.964], [5.573, 1.49, 4.857], [6.636, 0.114, 8.694], [10.103, 3.854, 3.284], [2.415, 8.8, 6.023]], "Sn": [[3.53, 8.246, 3.369], [8.658, 0.953, 9.162], [8.526, 9.928, 5.674], [0.817, 5.384, 7.225], [9.283, 2.724, 6.7], [5.991, 0.088, 0.057], [0.773, 7.808, 5.183], [8.52, 5.049, 9.23], [5.088, 6.404, 8.573], [5.928, 10.37, 3.759], [5.911, 0.87, 6.907]], "Zn": [[8.535, 6.244, 5.945], [0.632, 2.565, 9.882], [0.395, 9.784, 9.859], [4.085, 4.934, 1.103], [1.087, 2.878, 2.576], [4.41, 2.856, 3.765], [6.289, 4.018, 6.296], [7.805, 7.77, 3.531], [5.722, 5.686, 3.859], [6.721, 2.364, 1.681], [9.882, 5.652, 2.895], [5.955, 7.793, 6.195], [3.834, 2.138, 0.465], [8.488, 8.082, 0.647]]}}, "structure_relaxed_by_dft": {"cubic_cell_side_angstrom": 10.56, "positions_angstrom": {"Al": [[8.128, 8.212, 8.334], [0.342, 0.706, 4.41], [9.46, 0.541, 1.633], [1.114, 5.094, 0.288], [7.151, 5.198, 1.639], [3.547, 5.428, 5.527], [3.081, 0.517, 8.73], [3.13, 3.781, 8.427], [2.985, 10.425, 5.713], [0.61, 8.08, 1.641], [6.158, 3.469, 9.15], [3.07, 7.574, 10.531], [5.479, 7.729, 1.359], [2.033, 8.408, 7.746], [8.642, 2.981, 3.712], [1.957, 2.925, 5.576]], "O": [[3.925, 0.328, 7.138], [5.64, 8.378, 3.159], [6.257, 9.693, 5.791], [6.691, 5.064, 8.08], [1.505, 8.476, 0.191], [1.705, 3.424, 0.799], [6.648, 8.815, 0.632], [3.172, 7.561, 8.718], [5.532, 2.697, 7.571], [4.919, 4.332, 4.959], [0.269, 6.368, 1.344], [8.182, 6.584, 2.003], [10.341, 0.939, 0.046], [5.565, 0.649, 2.014], [9.381, 5.166, 7.372], [0.42, 0.915, 2.7], [7.99, 2.944, 8.649], [6.39, 7.898, 8.101], [3.001, 3.935, 6.655], [6.965, 6.628, 4.922], [2.656, 2.204, 9.036], [1.774, 4.878, 8.877], [1.774, 5.994, 5.569], [8.633, 7.002, 9.522], [3.982, 0.204, 10.198], [7.291, 3.975, 2.864], [9.71, 6.814, 4.444], [9.588, 1.738, 4.93], [8.55, 8.166, 6.611], [4.886, 7.032, 10.386], [8.345, 1.639, 2.588], [4.533, 3.23, 1.895], [4.514, 4.457, 9.274], [10.242, 1.762, 8.142], [9.159, 9.551, 8.911], [8.053, 3.756, 5.438], [3.818, 10.051, 4.201], [8.016, 0.957, 6.761], [0.59, 7.442, 7.324], [5.8, 2.203, 10.379], [10.152, 4.363, 10.132], [3.783, 8.372, 1.462], [4.532, 6.416, 6.653], [0.5, 3.607, 6.272], [10.434, 9.696, 5.136], [7.099, 4.547, 0.025], [3.782, 6.444, 4.047], [1.771, 1.122, 5.459], [1.746, 10.005, 8.403], [7.925, 9.692, 3.78], [1.456, 8.205, 3.274], [5.605, 5.997, 1.948], [7.933, 0.593, 0.405], [2.637, 5.964, 0.584], [9.766, 9.193, 1.56], [2.474, 3.232, 3.968], [5.6, 1.495, 4.844], [6.625, 0.145, 8.675], [10.096, 3.855, 3.236], [2.376, 8.789, 6.005]], "Sn": [[3.5, 8.24, 3.394], [8.635, 0.942, 9.135], [8.488, 9.892, 5.682], [0.82, 5.389, 7.238], [9.266, 2.741, 6.706], [5.975, 0.09, 0.059], [0.718, 7.792, 5.185], [8.522, 5.016, 9.234], [5.099, 6.416, 8.565], [5.924, 10.342, 3.745], [5.896, 0.874, 6.892]], "Zn": [[8.509, 5.886, 5.763], [0.631, 2.541, 9.874], [0.392, 9.769, 9.84], [4.051, 4.909, 1.166], [1.107, 2.879, 2.563], [4.412, 2.829, 3.784], [6.247, 4.034, 6.301], [7.847, 7.741, 3.543], [5.685, 5.686, 3.848], [6.651, 2.386, 1.706], [9.882, 5.643, 2.813], [6.02, 7.759, 6.181], [3.795, 2.147, 0.463], [8.467, 8.071, 0.623]]}}, "run_times": ["melt and quench on the learned potential PET-MAD-S 1.6 (with VASP's single points, to correct its pressure), 6 runs (101 atoms): 1,670 to 3,248 s each on 16 vCPUs (AMD EPYC, Intel Xeon).", "r²SCAN+rVV10 relaxation in VASP, 6 runs (101 atoms): 660 to 1,928 s each on 16 vCPUs (AMD EPYC, Intel Xeon).", "r²SCAN response to a field in VASP, 4 runs (101 atoms): 1,326 to 1,998 s each on 16 vCPUs (AMD EPYC, Intel Xeon).", "r²SCAN+rVV10 force constants in VASP, 4 runs (101 atoms): 907 to 1,889 s each on 16 vCPUs (AMD EPYC, Intel Xeon).", "r²SCAN+rVV10 elastic constants in VASP, 6 runs (101 atoms): 1,889 to 2,779 s each on 16 vCPUs (AMD EPYC).", "HSE06 levels in VASP, 4 runs (101 atoms): 178 to 289 s each on 16 vCPUs (AMD EPYC, Intel Xeon).", "r²SCAN optical spectrum in VASP, 4 runs (101 atoms): 1,000 to 1,345 s each on 16 vCPUs (AMD EPYC)."]}